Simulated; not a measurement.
{"formula": "Ba2MnTeO6", "space_group": "Fm-3m", "property": "infrared spectrum", "method": {"name": "r²SCAN+U (U = 1.7 eV on Mn), from the harmonic vibrations at Γ and the Born charges, with those charges from Berry phases, and with the electronic permittivity in HSE06", "program": "dft", "known_error": "In our tests of r²SCAN on 200 measured infrared and Raman lines of 41 crystals, half of the frequencies were within 1.6% and nine in ten within 7%, soft ones worst, but no intensity was compared with a measurement; none of those tests was on a magnet."}, "notes": ["In our tests HSE06's electronic permittivity was 5% below the measured one in MnO, and 7 to 25% below PBEsol+U's in four oxides.", "By symmetry, the optical modes are A1g + Eg + 2T2g, seen in Raman spectra alone; 4T1u, seen in infrared spectra alone; and T1g + T2u, seen in neither.", "Only a few kinds of bond are examined in naming a mode's motion, so it may also stretch others.", "The magnetic order has less symmetry than the atoms, and the modes are averaged over its domains, so any splitting that it causes is left out.", "The lines are at their harmonic, transverse frequencies. Stability away from Γ wasn't calculated. Intensities are areas, averaged over directions and for a mole of the formula as it's written. A relative one has the largest as 100, and is null where symmetry forbids the line. Only the main shares of the kinetic energy are given.", "The values leave out spin–orbit coupling.", "The remaining notes are on the crystal's structure and ground state.", "In our tests on oxides of divalent Mn or Ni, the gap in r²SCAN with a U was mostly too narrow, by up to 1.8 eV.", "r²SCAN+U can choose the wrong magnetic order, or give one to a crystal that really has none."], "caution": "Some of these results are doubtful; see the notes after them.", "structure": {"cell": {"a": 8.233}, "sites": [["Ba", "8c", 0.25, 0.25, 0.25], ["Mn", "4a", 0, 0, 0], ["Te", "4b", 0.5, 0.5, 0.5], ["O", "24e", 0.264, 0, 0]], "relaxed_in": "r²SCAN+U (U = 1.7 eV on Mn)", "starting_structure": "a measured one from the Crystallography Open Database"}, "values": {"infrared_active_lines": 4, "strongest_line_cm-1": 596, "its_intensity_km_per_mol": 2338, "total_intensity_km_per_mol": 6896, "highest_polar_longitudinal_frequency_cm-1": 681, "lines": [{"frequency_cm-1": 112, "symmetry": "T1g", "relative_intensity": null, "raman_active": false, "kinetic_energy": "O 100%"}, {"frequency_cm-1": 118, "symmetry": "T2g", "relative_intensity": null, "raman_active": true, "kinetic_energy": "Ba 100%"}, {"frequency_cm-1": 136, "symmetry": "T1u", "relative_intensity": 33, "raman_active": false, "kinetic_energy": "Ba 50%, Te 24%, O 19%"}, {"frequency_cm-1": 203, "symmetry": "T1u", "relative_intensity": 71, "raman_active": false, "kinetic_energy": "Mn 79%, O 17%"}, {"frequency_cm-1": 267, "symmetry": "T2u", "relative_intensity": null, "raman_active": false, "kinetic_energy": "O 100%"}, {"frequency_cm-1": 358, "symmetry": "T1u", "relative_intensity": 92, "raman_active": false, "kinetic_energy": "O 56%, Te 41%"}, {"frequency_cm-1": 388, "symmetry": "T2g", "relative_intensity": null, "raman_active": true, "kinetic_energy": "O 100%"}, {"frequency_cm-1": 520, "symmetry": "Eg", "relative_intensity": null, "raman_active": true, "kinetic_energy": "O 100%", "motion": "stretches Te–O"}, {"frequency_cm-1": 596, "symmetry": "T1u", "relative_intensity": 100, "raman_active": false, "kinetic_energy": "O 91%", "motion": "stretches Te–O"}, {"frequency_cm-1": 663, "symmetry": "A1g", "relative_intensity": null, "raman_active": true, "kinetic_energy": "O 100%", "motion": "stretches Te–O"}]}, "ground_state": {"method": "r²SCAN+U", "program": "dft", "energy_above_hull_meV_per_atom": 0, "magnetic_order": "antiferromagnetic"}, "notes_on_the_results": {"notes": ["The second strongest line, at 358 cm⁻¹, is 92% as strong as the strongest, so a small error could make them change places.", "The Born charges, as means over directions and each element's atoms, are 2.76 for Ba, 2.81 for Mn, 4.92 for Te and −2.21 for O. A line's dipole needn't follow from the mean Born charges, since their principal values run from −2.88 to −1.87 for O. A flat surface's strongest phonon polariton, at which the permittivity is −1, lies at 660 cm⁻¹."]}, "run_times": {"this_property": ["r²SCAN+U finite-difference Γ-point phonons with their ground state (20 atoms, 64 k-points, spin-polarised): 9.7 min on 16 vCPUs (AMD EPYC).", "r²SCAN+U single point with Berry-phase polarisation, 5 runs (20 atoms, 100 k-points, spin-polarised): 98 s to 2.2 min each on 4 vCPUs (AMD EPYC), summing to 10 min.", "r²SCAN+U single point with Berry-phase polarisation, 8 runs (20 atoms, 100 k-points, spin-polarised): 70 s to 1.9 min each on 16 vCPUs (AMD EPYC), summing to 11 min.", "HSE06 single point (20 atoms, 3×3×3 k-mesh, spin-polarised): 23 s on 16 vCPUs (AMD EPYC).", "HSE06 DFPT permittivity and Born charges with their ground state (20 atoms, 3×3×3 k-mesh, 144-point k-mesh for the field's response in a reduced basis, 2×2×2 k-mesh for the exact exchange in that response, spin-polarised): 46 min on 32 vCPUs (AMD EPYC).", "Together these used 31 vCPU-hours."]}}